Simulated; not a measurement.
{"formula": "Y2FeNiAl4", "space_group": "Amm2", "property": "magnetic moments under pressure", "method": {"name": "r²SCAN, from cells of slightly less and more volume with the shape and atoms relaxed, at 0 K", "program": "dft", "known_error": "In our tests of r²SCAN on three strongly magnetic metals, the net moment's fall with pressure was within 12% of the measured one in two of them, but three times too small in YFe₂, and in 29 crystals whose d ln m/d ln V was 1 or more, another meta-GGA found no magnetic order in half, and typically differed by a factor of two in the rest."}, "notes": ["The remaining notes are on the crystal's structure and ground state.", "r²SCAN puts the magnetic metals Cr, Fe and Co too low in energy beside many of their compounds, so one that has been made can seem unstable, most of all where that element is among its competing phases.", "r²SCAN can give a metal moments that are too large, or that the real one lacks, and can choose the wrong order."], "values": {"log_moment_slope_with_log_volume": 0.98, "hydrostatic_bulk_modulus_GPa": 88.4}, "structure": {"cell": {"a": 6.969, "b": 4.021, "c": 10.325}, "sites": [["Y", "2a", 0, 0, 0], ["Y", "2b", 0.5, 0, 0.1243], ["Fe", "2a", 0, 0, 0.277], ["Ni", "2b", 0.5, 0, 0.847], ["Al", "4c", 0.2001, 0, 0.7219], ["Al", "4c", 0.3098, 0, 0.4056]], "relaxed_in": "r²SCAN", "starting_structure": "a calculated one from the Open Quantum Materials Database"}, "ground_state": {"method": "r²SCAN", "program": "dft", "energy_above_hull_meV_per_atom": 62, "magnetic_order": "antiferromagnetic"}, "notes_on_the_results": {"notes": ["With 2% less and more volume (steps of 0.02 in ln V), and the shape and atoms relaxed, in the same magnetic order, the pressure changes by +1.84 and −1.69 GPa, which is a bulk modulus of 88.4 GPa. Each 1% of volume changes a by 0.32%, b by 0.21% and c by 0.47%.", "The integral of the spin density's size, which is 0.35 μB per atom, changes by −1.97% when squeezed and by +1.96% when stretched, so d ln m/d ln V is 0.98."]}, "run_times": {"this_property": ["r²SCAN relaxation in a fixed cell, 6 runs (16 atoms, 300 k-points, spin-polarised): from 50 s (3 steps) to 1.8 min (5 steps) on 16 vCPUs (AMD EPYC), summing to 7.9 min."]}}